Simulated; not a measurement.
{"formula": "SrReO4Cl", "space_group": "C2/m", "property": "refractive index and optical absorption", "method": {"name": "r²SCAN by independent particles, moved to HSE06's gap, without excitons, local fields, phonons or spin–orbit coupling", "program": "dft", "known_error": "In our tests on 54 crystals with direct gaps over 1.2 eV, it missed the refractive index measured below the gap by 3% on average, while Abbe numbers were about a quarter too high, and absorption near the edge was often only half the measured."}, "notes": ["If p, d or f levels of Re form a band edge, spin–orbit coupling mixes them, which can brighten a weak or forbidden transition, though not one that parity forbids.", "The onsets share the error of HSE06's gap. In our tests on 25 oxides of early transition metals to which it gave 2 to 4 eV, HSE06 missed the measured gap, mostly an edge of absorption, by 0.4 eV on average, and was usually too wide.", "Coordinates of k are in the reciprocal axes of the conventional cell.", "The remaining notes are on the crystal's structure and ground state.", "The gap in r²SCAN is typically 20 to 30% too narrow, by our tests."], "caution": "The crystal's structure or ground state is in some doubt; see the notes after the results.", "structure": {"cell": {"a": 10.59, "b": 7.813, "c": 7.271, "beta": 105.71}, "sites": [["Sr", "4i", 0.2109, 0, 0.1275], ["Re", "4i", 0.3653, 0, 0.7402], ["O", "4i", 0.3008, 0, 0.4965], ["O", "4i", 0.466, 0, 0.2077], ["O", "8j", 0.185, 0.3219, 0.156], ["Cl", "4i", 0.0256, 0, 0.7604]], "relaxed_in": "r²SCAN", "starting_structure": "a calculated one, made by putting other elements into a structure from the Materials Project or the Crystallography Open Database and relaxing it with the learned potential PET-OMat"}, "values": {"refractive_index_at_long_wavelengths": 1.8, "electronic_permittivity": 3.22, "refractive_index_at_589_nm": 1.84, "refractive_index_at_589_nm_by_polarisation": {"along b": 1.8, "at 7° from c": 1.85, "nearly perpendicular to the bc plane": 1.86}, "birefringence_at_long_wavelengths": 0.055, "birefringence_at_589_nm": 0.06, "abbe_number": 27, "onset_of_direct_absorption_at_1_per_μm_eV": 3.94, "onset_above_band_gap_eV": 0.45, "onset_of_direct_absorption_at_10_per_μm_eV": 4.49, "direct_absorption_at_589_nm_per_μm": 0, "efficiency_of_an_ideal_solar_cell_0.5_μm_thick_by_direct_absorption_percent": 0.1}, "ground_state": {"method": "r²SCAN", "program": "dft", "energy_above_hull_meV_per_atom": 40, "magnetic_order": "none"}, "notes_on_the_results": {"notes": ["Every transition is moved up by 0.88 eV, which makes the least direct gap 3.71 eV, as in HSE06. The band gap in HSE06 is 3.49 eV, and without phonons nothing is absorbed between the two.", "The transition across r²SCAN's least direct gap, at a point near k = (0.18, 0.04, 0.11), is forbidden or nearly so: its Kane energy 2|p|²/m is under 0.01 eV. The first transition at that point whose mean Kane energy is 1 eV or more lies 2.31 eV higher.", "The polarisations' onsets lie close together: their spread, from where one reaches 1 per μm to where all do, is 0.06 eV.", "Up to 11 eV, the mean ε₂, smoothed by 0.1 eV, has 5 peaks, of which the lowest in energy and the most prominent are 0.81 at 4.5 eV, 6.3 at 6.1 eV, 3.6 at 9.0 eV and 5.1 at 10.6 eV.", "The remaining notes are on the crystal's structure and ground state.", "The crystal lies 40 meV per atom above another structure of this formula, one built by analogy with a form of PbReO₄Cl, in space group Pmn2_1."]}, "run_times": {"this_property": ["HSE06 single point with band energies (14 atoms, 30 k-points, bands at 6 k-points): 20 s on 16 vCPUs (Intel Xeon).", "r²SCAN single point with independent-particle optics (14 atoms, 60 k-points, 30-point k-mesh for the optics, 132 bands, k·p interpolation between the k-points): 97 s on 4 vCPUs (Intel Xeon).", "r²SCAN single point with independent-particle optics (14 atoms, 60 k-points, 1 k-point for the optics, 47 empty bands): 43 s on 4 vCPUs (Intel Xeon).", "Together these used 15 vCPU-minutes."]}}